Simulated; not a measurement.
{"formula": "Cr5Ge3", "space_group": "I4/mcm", "property": "relaxed structure and ground state", "method": {"name": "RPBE", "program": "dft", "in_general": "The crystal is relaxed with density functional theory in a plane-wave PAW code, using RPBE, a GGA functional, with spin. DFT starts from a learned potential's guess (PET-MAD or PET-OMat) where that lies near the starting structure, and from the starting structure too where the guess goes far. A few collinear magnetic orders are tried wherever a moment survives, and the relaxation keeps the starting symmetry unless such an order lowers it. All this is at 0 K, for perfectly ordered crystals, without zero-point energy, spin–orbit coupling, a Hubbard U or long-range dispersion forces."}, "values": {"volume_Å3_per_atom": 13.68, "density_g_per_cm3": 7.25, "formation_energy_eV_per_atom": 0.023, "band_gap_eV": 0.0, "magnetic_order": "antiferromagnetic", "net_spin_moment_μB_per_formula_unit": 0.0, "largest_atomic_spin_moment_μB": 2.15}, "structure": {"cell": {"a": 9.523, "c": 4.827}, "sites": [["Cr", "4b", 0, 0.5, 0.25], ["Cr", "16k", 0.0808, 0.2301, 0], ["Ge", "4a", 0, 0, 0.25], ["Ge", "8h", 0.1627, 0.6627, 0]], "relaxed_in": "RPBE", "starting_structure": "a calculated one from the Materials Project", "before_relaxation": {"space_group": "I4/mcm", "cell": {"a": 9.321, "c": 4.717}, "sites": [["Cr", "4b", 0, 0.5, 0.25], ["Cr", "16k", 0.0782, 0.2351, 0], ["Ge", "4a", 0, 0, 0.25], ["Ge", "8h", 0.1666, 0.6666, 0]]}}, "notes_on_the_results": {"notes": ["Relaxed Cr₅Ge₃: space group I4/mcm, 16 atoms in the primitive cell, 13.68 Å³ per atom, 7.25 g/cm³", "Neighbours: Cr1 has 10 Cr (2 at 2.41 and 8 at 2.94 Å) and 4 Ge at 2.50 Å. Cr2 has 6 Ge (2 at 2.53, 2 at 2.62 and 2 at 2.73 Å) and 5 Cr (1 at 2.55, 2 at 2.86 and 2 at 2.94 Å). Ge1 has 2 Ge at 2.41 Å and 8 Cr at 2.62 Å. Ge2 has 10 Cr (2 at 2.50, 4 at 2.53 and 4 at 2.73 Å).", "Formation energy: 0.023 eV per atom, from antiferromagnetic bcc Cr (space group Im-3m) and Ge (space group Fd-3m).", "Magnetism: antiferromagnetic, with no net moment. Spins are opposed in all of the Cr2–Cr2 pairs at 2.55 Å and in all at 2.86 Å. The moments within atomic spheres, whose radii are about 0.4 of each atom's shortest bond and so grow with it, are Cr2 ±2.15 and ±1.66 μB.", "This is the lowest state found from 94 collinear starts. On one structure close to the final one, rougher runs with fewer k-points give the states these energies in meV per magnetic atom, by the share of pairs that are opposed: this order (all of Cr2–Cr2 at 2.55 Å, all at 2.84 Å and half at 3.18 Å), −100; all of Cr2–Cr2 at 2.55 Å, all at 2.84 Å and all at 3.18 Å, −91; all of Cr2–Cr2 at 2.55 Å, all at 2.84 Å and none at 3.18 Å, −69; all of Cr1–Cr1 at 2.41 Å, none of Cr2–Cr2 at 2.55 Å, all at 2.84 Å and none at 3.18 Å, −42; parallel (0.6 μB on only 4/5 of the Cr), 0. With each relaxed and with the full k-points, this state lies 74 meV per magnetic atom below the state without moments. The list leaves out further states, from −39 up. The atoms that count as magnetic here are 4/5 of the Cr.", "This order strains the crystal by up to 0.4% and shifts atoms by up to 0.07 Å, which is averaged out in the structure above.", "Band gap (RPBE): none, so it is a metal. The density of states at the Fermi level, averaged over about 0.1 eV, is 0.79 per eV per atom."]}, "run_times": {"this_calculation": ["RPBE single point, 37 runs: from 6 s (16 atoms, 192 k-points, light settings) to 4.3 min (32 atoms, 80 k-points, spin-polarised, light settings) on 4 vCPUs, summing to 29 min.", "RPBE single point, 4 runs (spin-polarised): from 12 s (16 atoms, 500 k-points) to 49 s (32 atoms, 216 k-points) on 16 vCPUs (AMD EPYC), summing to 2.1 min.", "RPBE relaxation, 9 runs (spin-polarised): from 20 s (16 atoms, 180 k-points, 7 steps) to 1.9 min (16 atoms, 180 k-points, 10 steps) on 16 vCPUs, summing to 7.1 min.", "RPBE single point, 49 runs (spin-polarised, light settings): from 28 s to 13 min (both of those: 16 atoms, 160 k-points) on 16 vCPUs, summing to 3.1 h.", "RPBE single point, 11 runs (16 atoms, 160 k-points, spin-polarised, light settings): 46 s to 4.5 min each on 4 vCPUs, summing to 29 min.", "RPBE single point (32 atoms, 96 k-points, spin-polarised, light settings): 8.0 min on 32 vCPUs (AMD EPYC).", "RPBE single point with band energies (32 atoms, 216 k-points, bands at 130 k-points, spin-polarised): 2.8 min on 16 vCPUs (Intel Xeon).", "Together these used 60 vCPU-hours."]}}